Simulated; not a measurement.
{"formula": "NaLi2NpO4", "space_group": "Cm", "property": "relaxed structure and formation energy", "method": {"name": "r²SCAN", "program": "dft", "known_error": "On compounds of Pa to Cm in our tests, with or without rVV10, it missed over 50 measured formation enthalpies by 0.07 to 0.08 eV per atom and 147 volumes by 2.2% on average."}, "notes": ["A learned potential took the relaxation's first steps, and DFT finished it. No distortion of lower symmetry was looked for, except any that an order of spins or orbitals brings, so the crystal may be unstable against one.", "The values with spin–orbit coupling rest on a further run, with no atom moved and the spins started along c. All the others leave it out. With Pa to Cm we haven't tested the coupling's effect on the formation energy against measurement, and it can differ much between functionals and between programs.", "The hull is built from a list of measured and predicted phases of these elements, in the same method. Most of those were relaxed by a learned potential and then loosely by DFT, which in a few left the potential's cell as it was.", "In our tests the cohesive energies of Th to Cm missed by up to 1 eV per atom.", "A label such as Li1 counts that element's sites, in the structure's order.", "The crystal's structure is within 0.1 Å of space group Imm2.", "The formation energy is relative to bcc Na, bcc Li, α-Np and O₂ molecules.", "Our list of phases has no other structure of this formula, so none was compared.", "A partly filled 5f shell has several states in r²SCAN, and a calculation can end in one that is up to 0.1 eV per atom above the lowest, with another gap and another ranking of the magnetic orders. An order of the 5f electrons can distort a crystal far more here than it really does: in our tests it strained a cubic one by 3.5%.", "The moments on neptunium are the spins alone, without the orbital moment, which opposes the spin and is usually as large or larger. The real moments on neptunium, and their order, may be quite different, or they may vanish.", "Neptunium has no stable isotope, so this crystal is radioactive.", "Its gap is called direct or indirect in the zone of the magnetic cell, which is twice as large as the crystal's primitive cell and folds its bands. r²SCAN puts the filled 5f levels of neptunium too high and the empty ones too low, so the real gap may be much wider than r²SCAN's, as it was by 1.5 to 2 eV in our tests of three dioxides.", "With spin–orbit coupling a gap in r²SCAN is usually too narrow, so it needn't be nearer the real one than the gap without.", "r²SCAN can choose the wrong magnetic order, or give one to a crystal that really has none."], "values": {"formation_energy_eV_per_atom": -2.619, "energy_above_hull_meV_per_atom": 40, "cohesive_energy_eV_per_atom": 5.11, "band_gap_eV": 1.05, "gap_is_direct": false, "least_direct_gap_eV": 1.25, "density_g_per_cm3": 6.13, "volume_Å3_per_atom": 11.45, "magnetic_order": "antiferromagnetic", "kind_of_order_is_decided_in_this_method": true, "net_moment_μB_per_formula_unit": 0.0, "formation_energy_with_spin_orbit_eV_per_atom": -2.637, "band_gap_with_spin_orbit_eV": 0.92, "dimensions_of_bonding": 3, "is_polar": true, "nearest_neighbours_Å": {"Np–O": 1.95, "Li–O": 2.09, "Na–O": 2.27}, "neighbours": {"Na": "6 O at 2.27 to 2.36 Å [NaO₆ octahedron, angles 81 to 99°]", "Li1": "6 O (5 at 2.18 to 2.30 and 1 at 2.83 Å) [LiO₆ octahedron, uneven bonds, angles 81 to 99°]", "Li2": "6 O at 2.09 to 2.32 Å [LiO₆ octahedron, uneven bonds, angles 83 to 98°]", "Np": "6 O (2 at 1.95 to 1.99 and 4 at 2.25 to 2.28 Å, the nearest two 180° apart) [NpO₆ octahedron, uneven bonds, angles 86 to 94°]", "O1": "3 Li (1 at 2.09, 1 at 2.24 and 1 at 2.28 Å), 2 Np at 2.28 Å and 1 Na at 2.34 Å", "O2": "1 Np at 1.99 Å, 3 Li (1 at 2.18, 1 at 2.20 and 1 at 2.32 Å) and 2 Na at 2.28 Å", "O3": "3 Li (1 at 2.16 and 2 at 2.30 Å), 2 Np at 2.25 Å and 1 Na at 2.36 Å", "O4": "1 Np at 1.95 Å, 2 Na at 2.27 and 2.28 Å and 3 Li (2 at 2.29 and 1 at 2.83 Å)"}, "shortest_distances_of_other_pairs_Å": {"Li–Li": 2.94, "Na–Li": 3.02, "Na–Np": 3.15, "Li–Np": 3.16}, "lowest_mixture_of_other_formulas": [{"formula": "Li6NpO6", "space_group": "R-3m", "share_of_atoms": 0.542, "formation_energy_eV_per_atom": -2.495, "structure_is_by_analogy": true}, {"formula": "Na3NpO4", "space_group": "Fmmm", "share_of_atoms": 0.333, "formation_energy_eV_per_atom": -2.541}, {"formula": "NpO2", "space_group": "Fm-3m", "share_of_atoms": 0.125, "formation_energy_eV_per_atom": -3.689, "structure_is_from": "the Materials Project"}], "energy_above_that_mixture_meV_per_atom": 40}, "structure": {"cell": {"a": 9.983, "b": 4.549, "c": 4.502, "beta": 116.36}, "sites": [["Na", "2a", 0, 0, 0], ["Li", "2a", 0.2781, 0, 0.7778], ["Li", "2a", 0.495, 0, 0.5003], ["Np", "2a", 0.7439, 0, 0.2419], ["O", "2a", 0.2611, 0, 0.2566], ["O", "2a", 0.5213, 0, 0.0132], ["O", "2a", 0.7366, 0, 0.7343], ["O", "2a", 0.9618, 0, 0.4641]], "relaxed_in": "r²SCAN", "before_relaxation": {"source": "a calculated one from the Alexandria database", "space_group": "I-4m2", "cell": {"a": 4.518, "c": 9.232}, "sites": [["Na", "2a", 0, 0, 0], ["Li", "2b", 0, 0, 0.5], ["Li", "2c", 0, 0.5, 0.25], ["Np", "2d", 0, 0.5, 0.75], ["O", "4e", 0, 0, 0.2603], ["O", "4f", 0, 0.5, 0.5346]]}}, "notes_on_the_results": {"notes": ["The crystal's relaxation began in space group I-4m2 with 8 atoms in the primitive cell, and didn't keep that symmetry.", "Through its 6 O, Na shares edges with 8 Li and 4 Np, and corners with 4 Na (Na–O–Na 163 to 170°) and 2 Li. Through its 6 O, Li1 shares edges with 4 Na, 4 Li and 4 Np, and corners with 4 Li (Li–O–Li 161 to 172°) and 2 Np. Through its 6 O, Li2 shares edges with 4 Na, 4 Li and 4 Np, and corners with 2 Na and 4 Li (Li–O–Li 165 to 168°). Through its 6 O, Np shares edges with 4 Na and 8 Li, and corners with 2 Li and 4 Np (Np–O–Np 172 to 177°)."]}, "run_times": {"relaxation_and_ground_state": ["The learned potential PET-OMat, first guess at the structure, which DFT may not use (8 atoms): 10 s on 4 vCPUs (AMD EPYC).", "r²SCAN single point, 8 runs: from 12 s (8 atoms, 200 k-points, light settings) to 91 s (8 atoms, 972 k-points, spin-polarised) on 4 vCPUs (Intel Xeon), summing to 5.1 min.", "r²SCAN single point, 7 runs (16 atoms, spin-polarised): from 14 s (100 k-points, light settings) to 78 s (240 k-points) on 16 vCPUs (Intel Xeon), summing to 4.7 min.", "r²SCAN relaxation (8 atoms, 200 k-points, spin-polarised, 7 steps): 98 s on 4 vCPUs (Intel Xeon).", "r²SCAN relaxation, 2 runs (spin-polarised): 24 s (8 atoms, 432 k-points, 2 steps) and 3.7 min (16 atoms, 120 k-points, 19 steps) on 16 vCPUs (Intel Xeon).", "r²SCAN single point with band energies, 2 runs (16 atoms, 240 k-points, spin-polarised): 66 s (bands at 52 k-points) and 85 s (bands at 102 k-points) on 16 vCPUs (Intel Xeon).", "r²SCAN single point with band energies (16 atoms, 50 k-points, bands at 11 k-points, spin-polarised): 73 s on 4 vCPUs (Intel Xeon).", "r²SCAN+SOC single point with band energies, 2 runs (16 atoms, 50 k-points): 90 s (bands at 11 k-points) and 13 min (with a search for the band edges over many further k-points) on 16 vCPUs (Intel Xeon).", "Together these used 7.4 vCPU-hours."]}}